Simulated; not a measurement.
{"series": "elimination from an adsorbed fragment, as the reaction changes (crystal: 4H-SiC; face: (000-1) with bilayer steps; cover of the other sites: H; site: an atom of a step's edge and the lower terrace's nearest)", "what_changes": "the reaction", "about": "These values are gathered from the members' own records, and the series may have further members that aren't given here. A pair of members is compared in the methods that have both. The methods disagree on it if two put it in opposite orders, each by more than any stated margin, and it's otherwise too close to tell if one is within that margin. Signs are counted likewise. A percentage is null where the mean size is within the margin. Agreement between methods doesn't show that they're right.", "quantities": [{"quantity": "the barrier from the lowest earlier minimum on the surface to the saddle, in eV", "methods_and_checks": ["Plane-wave PAW DFT on slabs in the DFT code, with no zero-point terms. A learned potential proposed the structures, r²SCAN+rVV10 converged them, and any other method is a single point on those. This sort of step hasn't been checked against measurements. Where 17 of our saddles' energies from the gas were set against experiments, mostly for small molecules on silicon and metals, r²SCAN+rVV10 was off by 0.38 eV on average (70% of their mean size), and too low in 16. On the same structures the error was 0.30 eV (55%) in rev-vdW-DF2, 0.28 eV (51%) in RPBE. RPBE has no dispersion term, so can put a state that dispersion binds, as it does a large adsorbed molecule, far too high. The methods' agreement is therefore also counted without it. A value “on a cluster” is a hybrid's on the slab, corrected to the named method on a cluster that is cut from it, and so isn't independent of that hybrid's."], "members": [{"member": "CH₃* + H* → CH₂* + H₂(g), at an atom of a step's edge and the lower terrace's nearest (Si–CH₃ and C–H)", "r²SCAN+rVV10": 4.39, "HSE06-D3(BJ)": 4.62, "rev-vdW-DF2": 4.44, "RPBE": 4.43, "ωB97M-V": 4.87}, {"member": "SiH₂Cl* + H* → SiH₂* + HCl(g), at an atom of a step's edge and the lower terrace's nearest (Si–SiH₂Cl and C–H)", "r²SCAN+rVV10": 3.02, "CCSD(T) on a cluster": 3.22, "HSE06-D3(BJ)": 2.93, "rev-vdW-DF2": 2.85, "RPBE": 3.24, "ωB97M-V": 3.18}, {"member": "SiH₃* + H* → SiH₂* + H₂(g), at an atom of a step's edge and the lower terrace's nearest (Si–SiH₃ and C–H)", "r²SCAN+rVV10": 3.1, "CCSD(T) on a cluster": 3.34, "HSE06-D3(BJ)": 3.08, "rev-vdW-DF2": 2.97, "RPBE": 3.11, "ωB97M-V": 3.35}], "agreement": {"margin": 0.03, "all methods but RPBE and CCSD(T) on a cluster": {"on_each_member's_sign": {"agree": 3, "disagree": 0}, "on_each_pair's_order": {"agree": 3, "disagree": 0}}, "all methods": {"on_each_member's_sign": {"agree": 3, "disagree": 0}, "on_each_pair's_order": {"agree": 2, "disagree": 1}}, "HSE06-D3(BJ) against r²SCAN+rVV10": {"on_each_member's_sign": {"agree": 3, "disagree": 0}, "on_each_pair's_order": {"agree": 3, "disagree": 0}, "mean_difference": 0.04, "mean_absolute_difference_as_percent_of_the_mean_size": 3.2, "mean_absolute_difference_in_changes_between_members_as_percent_of_their_mean_size": 23.4}, "rev-vdW-DF2 against r²SCAN+rVV10": {"on_each_member's_sign": {"agree": 3, "disagree": 0}, "on_each_pair's_order": {"agree": 3, "disagree": 0}, "mean_difference": -0.0833, "mean_absolute_difference_as_percent_of_the_mean_size": 3.3, "mean_absolute_difference_in_changes_between_members_as_percent_of_their_mean_size": 16.1}, "ωB97M-V against r²SCAN+rVV10": {"on_each_member's_sign": {"agree": 3, "disagree": 0}, "on_each_pair's_order": {"agree": 3, "disagree": 0}, "mean_difference": 0.297, "mean_absolute_difference_as_percent_of_the_mean_size": 8.5, "mean_absolute_difference_in_changes_between_members_as_percent_of_their_mean_size": 23.4}, "RPBE against r²SCAN+rVV10": {"on_each_member's_sign": {"agree": 3, "disagree": 0}, "on_each_pair's_order": {"agree": 2, "disagree": 1}, "mean_difference": 0.09, "mean_absolute_difference_as_percent_of_the_mean_size": 2.6, "mean_absolute_difference_in_changes_between_members_as_percent_of_their_mean_size": 15.3}, "CCSD(T) on a cluster against r²SCAN+rVV10": {"on_each_member's_sign": {"agree": 2, "disagree": 0}, "on_each_pair's_order": {"agree": 1, "disagree": 0}, "mean_difference": 0.22, "mean_absolute_difference_as_percent_of_the_mean_size": 7.2, "mean_absolute_difference_in_changes_between_members_as_percent_of_their_mean_size": 50.0}}}, {"quantity": "the largest rise on the whole way from the reactants to the products, any desorption included, in eV", "methods_and_checks": ["Plane-wave PAW DFT on slabs in the DFT code, with no zero-point terms. A learned potential proposed the structures, r²SCAN+rVV10 converged them, and any other method is a single point on those. This sort of step hasn't been checked against measurements. Where 17 of our saddles' energies from the gas were set against experiments, mostly for small molecules on silicon and metals, r²SCAN+rVV10 was off by 0.38 eV on average (70% of their mean size), and too low in 16. On the same structures the error was 0.30 eV (55%) in rev-vdW-DF2, 0.28 eV (51%) in RPBE. RPBE has no dispersion term, so can put a state that dispersion binds, as it does a large adsorbed molecule, far too high. The methods' agreement is therefore also counted without it. A value “on a cluster” is a hybrid's on the slab, corrected to the named method on a cluster that is cut from it, and so isn't independent of that hybrid's."], "members": [{"member": "CH₃* + H* → CH₂* + H₂(g), at an atom of a step's edge and the lower terrace's nearest (Si–CH₃ and C–H)", "r²SCAN+rVV10": 4.39, "HSE06-D3(BJ)": 4.62, "rev-vdW-DF2": 4.44, "RPBE": 4.43, "ωB97M-V": 4.87}, {"member": "SiH₂Cl* + H* → SiH₂* + HCl(g), at an atom of a step's edge and the lower terrace's nearest (Si–SiH₂Cl and C–H)", "r²SCAN+rVV10": 3.02, "CCSD(T) on a cluster": 3.22, "HSE06-D3(BJ)": 2.93, "rev-vdW-DF2": 2.85, "RPBE": 3.24, "ωB97M-V": 3.18}, {"member": "SiH₃* + H* → SiH₂* + H₂(g), at an atom of a step's edge and the lower terrace's nearest (Si–SiH₃ and C–H)", "r²SCAN+rVV10": 3.1, "CCSD(T) on a cluster": 3.34, "HSE06-D3(BJ)": 3.08, "rev-vdW-DF2": 2.97, "RPBE": 3.11, "ωB97M-V": 3.35}], "agreement": {"margin": 0.03, "all methods but RPBE and CCSD(T) on a cluster": {"on_each_member's_sign": {"agree": 3, "disagree": 0}, "on_each_pair's_order": {"agree": 3, "disagree": 0}}, "all methods": {"on_each_member's_sign": {"agree": 3, "disagree": 0}, "on_each_pair's_order": {"agree": 2, "disagree": 1}}, "HSE06-D3(BJ) against r²SCAN+rVV10": {"on_each_member's_sign": {"agree": 3, "disagree": 0}, "on_each_pair's_order": {"agree": 3, "disagree": 0}, "mean_difference": 0.04, "mean_absolute_difference_as_percent_of_the_mean_size": 3.2, "mean_absolute_difference_in_changes_between_members_as_percent_of_their_mean_size": 23.4}, "rev-vdW-DF2 against r²SCAN+rVV10": {"on_each_member's_sign": {"agree": 3, "disagree": 0}, "on_each_pair's_order": {"agree": 3, "disagree": 0}, "mean_difference": -0.0833, "mean_absolute_difference_as_percent_of_the_mean_size": 3.3, "mean_absolute_difference_in_changes_between_members_as_percent_of_their_mean_size": 16.1}, "ωB97M-V against r²SCAN+rVV10": {"on_each_member's_sign": {"agree": 3, "disagree": 0}, "on_each_pair's_order": {"agree": 3, "disagree": 0}, "mean_difference": 0.297, "mean_absolute_difference_as_percent_of_the_mean_size": 8.5, "mean_absolute_difference_in_changes_between_members_as_percent_of_their_mean_size": 23.4}, "RPBE against r²SCAN+rVV10": {"on_each_member's_sign": {"agree": 3, "disagree": 0}, "on_each_pair's_order": {"agree": 2, "disagree": 1}, "mean_difference": 0.09, "mean_absolute_difference_as_percent_of_the_mean_size": 2.6, "mean_absolute_difference_in_changes_between_members_as_percent_of_their_mean_size": 15.3}, "CCSD(T) on a cluster against r²SCAN+rVV10": {"on_each_member's_sign": {"agree": 2, "disagree": 0}, "on_each_pair's_order": {"agree": 1, "disagree": 0}, "mean_difference": 0.22, "mean_absolute_difference_as_percent_of_the_mean_size": 7.2, "mean_absolute_difference_in_changes_between_members_as_percent_of_their_mean_size": 50.0}}}, {"quantity": "the reaction energy, in eV", "methods_and_checks": ["Plane-wave PAW DFT on slabs in the DFT code, with no zero-point terms. A learned potential proposed the structures, r²SCAN+rVV10 converged them, and any other method is a single point on those. This sort of step hasn't been checked against measurements. Where 17 of our saddles' energies from the gas were set against experiments, mostly for small molecules on silicon and metals, r²SCAN+rVV10 was off by 0.38 eV on average (70% of their mean size), and too low in 16. On the same structures the error was 0.30 eV (55%) in rev-vdW-DF2, 0.28 eV (51%) in RPBE. RPBE has no dispersion term, so can put a state that dispersion binds, as it does a large adsorbed molecule, far too high. The methods' agreement is therefore also counted without it. A value “on a cluster” is a hybrid's on the slab, corrected to the named method on a cluster that is cut from it, and so isn't independent of that hybrid's."], "members": [{"member": "CH₃* + H* → CH₂* + H₂(g), at an atom of a step's edge and the lower terrace's nearest (Si–CH₃ and C–H)", "r²SCAN+rVV10": 2.63, "CCSD(T) on a cluster": 2.64, "HSE06-D3(BJ)": 2.66, "rev-vdW-DF2": 2.32, "RPBE": 2.24, "ωB97M-V": 2.67}, {"member": "SiH₂Cl* + H* → SiH₂* + HCl(g), at an atom of a step's edge and the lower terrace's nearest (Si–SiH₂Cl and C–H)", "r²SCAN+rVV10": 1.8, "CCSD(T) on a cluster": 1.74, "HSE06-D3(BJ)": 1.73, "rev-vdW-DF2": 1.66, "RPBE": 1.46, "ωB97M-V": 1.78}, {"member": "SiH₃* + H* → SiH₂* + H₂(g), at an atom of a step's edge and the lower terrace's nearest (Si–SiH₃ and C–H)", "r²SCAN+rVV10": 0.86, "CCSD(T) on a cluster": 0.86, "HSE06-D3(BJ)": 0.83, "rev-vdW-DF2": 0.75, "RPBE": 0.73, "ωB97M-V": 0.88}], "agreement": {"margin": 0.03, "all methods but CCSD(T) on a cluster and RPBE": {"on_each_member's_sign": {"agree": 3, "disagree": 0}, "on_each_pair's_order": {"agree": 3, "disagree": 0}}, "all methods": {"on_each_member's_sign": {"agree": 3, "disagree": 0}, "on_each_pair's_order": {"agree": 3, "disagree": 0}}, "HSE06-D3(BJ) against r²SCAN+rVV10": {"on_each_member's_sign": {"agree": 3, "disagree": 0}, "on_each_pair's_order": {"agree": 3, "disagree": 0}, "mean_difference": -0.0233, "mean_absolute_difference_as_percent_of_the_mean_size": 2.5, "mean_absolute_difference_in_changes_between_members_as_percent_of_their_mean_size": 5.6}, "rev-vdW-DF2 against r²SCAN+rVV10": {"on_each_member's_sign": {"agree": 3, "disagree": 0}, "on_each_pair's_order": {"agree": 3, "disagree": 0}, "mean_difference": -0.187, "mean_absolute_difference_as_percent_of_the_mean_size": 10.6, "mean_absolute_difference_in_changes_between_members_as_percent_of_their_mean_size": 11.3}, "ωB97M-V against r²SCAN+rVV10": {"on_each_member's_sign": {"agree": 3, "disagree": 0}, "on_each_pair's_order": {"agree": 3, "disagree": 0}, "mean_difference": 0.0133, "mean_absolute_difference_as_percent_of_the_mean_size": 1.5, "mean_absolute_difference_in_changes_between_members_as_percent_of_their_mean_size": 3.4}, "CCSD(T) on a cluster against r²SCAN+rVV10": {"on_each_member's_sign": {"agree": 3, "disagree": 0}, "on_each_pair's_order": {"agree": 3, "disagree": 0}, "mean_difference": -0.0167, "mean_absolute_difference_as_percent_of_the_mean_size": 1.3, "mean_absolute_difference_in_changes_between_members_as_percent_of_their_mean_size": 4.0}, "RPBE against r²SCAN+rVV10": {"on_each_member's_sign": {"agree": 3, "disagree": 0}, "on_each_pair's_order": {"agree": 3, "disagree": 0}, "mean_difference": -0.287, "mean_absolute_difference_as_percent_of_the_mean_size": 16.3, "mean_absolute_difference_in_changes_between_members_as_percent_of_their_mean_size": 14.7}}}]}